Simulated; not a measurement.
{"material": "amorphous ZrO₂ on monolayer WSe₂", "family": "amorphous insulators on monolayer channels", "design": {"channel": "WSe2", "host": "Zr", "guest": null, "share": 0.2, "nitrogen": 0}, "what": "one periodic stack of amorphous ZrO₂ and monolayer WSe₂, with two interfaces", "formula": "W12Zr39H8O82Se24", "method": "A stack is periodic, with one perfect trigonal prismatic sheet of 12 formula units between the two faces of a film of the insulator. The film was melted and quenched alone by the learned potential PET-MAD, with every mass set to 25 u, and four hydrogens on each face, which extra anions balance (two H₂O in an oxide). Restraints kept it within 21 Å, the anions apart, and each hydrogen on an anion near its face. That potential, with D3's dispersion, laid the sheet on the film and set the stack's height. Then r²SCAN+rVV10 relaxed its atoms for up to about eight steps at Γ, and r²SCAN at one other k-point lined up the sheet and the film's middle by the potentials at their atoms. The insulator's edges are medians over 6 cells of the glass alone, which PET-MAD quenched and r²SCAN relaxed. They are from PBE0 with 1/ε∞ of exact exchange, in one snapshot of PET-MAD's zero-point and 300 K vibrations. The sheet is cut from the 2H crystal, as r²SCAN+rVV10 relaxes that. Its edges are the free sheet's in HSE06, each moved as spin–orbit coupling moves r²SCAN's. The code is our DFT code, but for the crystal, the spin–orbit shifts and the glass's ε∞, which are VASP's.", "check_against_measurements": {"summary": "This method failed its check, against 20 barriers for holes by photoemission on MoS₂ and WS₂ of one or more layers. A change of insulator was 1.31 eV off (root mean square), where 0.5 was allowed and predicting no change gives 1.28. The values were 1.0 eV off, and the worst, one each of TiO₂ and ZnO, 2.5 eV. Three changes of channel on silica were 0.95 eV off, against 0.57. Six conduction edges by internal photoemission were from 0.4 eV too low to 1.4 eV too high. These figures are from before hydrogen was tethered to the anions in the melt. The channel's gap, which the barrier for electrons subtracts, is unchecked, as are the density, the permittivity and the bonds.", "properties": {}}, "caveats": ["The barriers rest on the dipoles of the film's faces, which the potential and the assumed amount of hydrogen set, and the standard errors leave that out. The potential feels no long-range field, and nothing keeps a film unpolarised. So a stack's barriers are for the film's middle, between faces whose own can differ by 2 eV. An insulator that is grown on a sheet may meet it quite differently, and its screening of the sheet's gap isn't included.", "A stack has a gap if r²SCAN gives it over 0.3 eV at its one k-point. The others are averaged in, and the mean is unsound if they are the majority.", "By our own rule, a cell is partly crystallised if its cations' strongest Bragg peak is over half a perfect crystal's. Glassy ones have 0.15 to 0.4 of it, and some lie between.", "The hybrid's gaps of these glasses can miss those of real films by about 2 eV either way. Silica's is 9.9 eV against a measured 8.9 (Afanas'ev and Stesmans, 2000).", "The quick quench leaves defects in some films, such as molecules of water, or silicon with under four anions."], "this_stack": {"electron_barrier_ev": 1.136, "hole_barrier_ev": 2.549, "r2scan_gap_at_one_k_point_ev": 2.293}, "mean_of_all_stacks": {"electron_barrier_ev": 1.111, "hole_barrier_ev": 2.574, "percent_with_a_gap": 100.0}, "partly_crystallised": false, "strongest_bragg_peak_of_the_cations": 0.229, "closest_pair_across_without_hydrogen": {"atoms": "Se–O", "angstrom": 3.18}, "hydrogens_on_no_anion": 0, "quench_ps": 14.1, "structure_from_learned_potential": {"lattice_angstrom": [[11.424, 0.0, 0.0], [-5.712, 9.894, 0.0], [0.0, 0.0, 23.936]], "sites_fractional": [["W", 0.1625, 0.6864, 0.0675], ["Se", 0.8309, 0.3545, 0.9971], ["Se", 0.83, 0.3539, 0.1362], ["W", 0.3289, 0.0205, 0.0666], ["Se", 0.9966, 0.6866, 0.9979], ["Se", 0.9959, 0.6869, 0.1366], ["W", 0.1639, 0.1886, 0.0666], ["Se", 0.8312, 0.8552, 0.9977], ["Se", 0.8302, 0.854, 0.1361], ["W", 0.3304, 0.5208, 0.0667], ["Se", 0.9962, 0.1893, 0.998], ["Se", 0.9975, 0.1879, 0.1364], ["W", 0.4979, 0.8538, 0.0673], ["Se", 0.1634, 0.5212, 0.9978], ["Se", 0.1642, 0.5207, 0.1369], ["W", 0.4968, 0.3549, 0.0659], ["Se", 0.1629, 0.0203, 0.9974], ["Se", 0.1632, 0.0218, 0.1359], ["W", 0.6637, 0.6875, 0.0664], ["Se", 0.3305, 0.3547, 0.9966], ["Se", 0.3309, 0.3541, 0.1359], ["W", 0.8303, 0.0215, 0.0671], ["Se", 0.4971, 0.6874, 0.9972], ["Se", 0.4976, 0.6869, 0.1363], ["W", 0.6647, 0.1873, 0.0665], ["Se", 0.3302, 0.8537, 0.9989], ["Se", 0.33, 0.8544, 0.1363], ["W", 0.8302, 0.5203, 0.0668], ["Se", 0.4973, 0.1871, 0.9971], ["Se", 0.4957, 0.1866, 0.1344], ["W", 0.997, 0.8538, 0.0671], ["Se", 0.6645, 0.5212, 0.9969], ["Se", 0.6632, 0.5208, 0.1356], ["W", 0.9971, 0.3552, 0.0672], ["Se", 0.6634, 0.0198, 0.9974], ["Se", 0.664, 0.0214, 0.1367], ["Zr", 0.7227, 0.0916, 0.732], ["O", 0.3247, 0.7974, 0.4249], ["O", 0.2627, 0.9827, 0.6506], ["Zr", 0.0504, 0.2433, 0.6897], ["Zr", 0.6768, 0.6286, 0.8067], ["O", 0.5556, 0.6413, 0.3714], ["Zr", 0.4921, 0.7798, 0.7148], ["Zr", 0.3377, 0.1958, 0.6379], ["O", 0.0454, 0.8717, 0.5615], ["O", 0.7475, 0.5206, 0.6052], ["Zr", 0.1585, 0.0388, 0.503], ["O", 0.3857, 0.1902, 0.7218], ["Zr", 0.1189, 0.6024, 0.7089], ["O", 0.8405, 0.2301, 0.4574], ["O", 0.7269, 0.5442, 0.3386], ["O", 0.5294, 0.8029, 0.4892], ["Zr", 0.0004, 0.2205, 0.8259], ["O", 0.1904, 0.1274, 0.5785], ["O", 0.3937, 0.2372, 0.499], ["O", 0.8739, 0.8144, 0.3309], ["O", 0.935, 0.4761, 0.284], ["O", 0.5372, 0.0829, 0.442], ["O", 0.3212, 0.96, 0.8017], ["O", 0.0609, 0.6349, 0.6258], ["O", 0.1252, 0.8683, 0.2545], ["O", 0.1896, 0.3976, 0.8645], ["O", 0.9248, 0.2673, 0.749], ["O", 0.3192, 0.5452, 0.4492], ["O", 0.0762, 0.723, 0.3666], ["O", 0.1505, 0.7869, 0.7313], ["O", 0.5728, 0.3022, 0.3749], ["O", 0.7263, 0.4687, 0.8117], ["O", 0.3264, 0.5412, 0.5585], ["O", 0.0292, 0.875, 0.4481], ["O", 0.0808, 0.0609, 0.6861], ["Zr", 0.9883, 0.9958, 0.6092], ["Zr", 0.4067, 0.6927, 0.389], ["O", 0.3163, 0.7169, 0.878], ["O", 0.861, 0.0334, 0.7927], ["O", 0.4301, 0.948, 0.5731], ["O", 0.593, 0.8861, 0.3763], ["O", 0.6396, 0.4986, 0.7103], ["O", 0.2621, 0.6192, 0.3345], ["O", 0.5847, 0.9801, 0.6689], ["Zr", 0.8718, 0.4442, 0.6196], ["O", 0.7272, 0.3172, 0.5487], ["O", 0.3985, 0.3601, 0.4017], ["Zr", 0.9625, 0.8599, 0.8534], ["Zr", 0.5612, 0.339, 0.7578], ["O", 0.0807, 0.5465, 0.4422], ["O", 0.0804, 0.7891, 0.8685], ["Zr", 0.7292, 0.3598, 0.3186], ["O", 0.7251, 0.7216, 0.5614], ["O", 0.304, 0.6666, 0.7666], ["O", 0.7461, 0.7128, 0.443], ["O", 0.5089, 0.6552, 0.8301], ["O", 0.9094, 0.4801, 0.7049], ["Zr", 0.3351, 0.4955, 0.6422], ["Zr", 0.1677, 0.5255, 0.5125], ["O", 0.0723, 0.9797, 0.7848], ["Zr", 0.0638, 0.5167, 0.3538], ["O", 0.5823, 0.9217, 0.7706], ["Zr", 0.9178, 0.1808, 0.5293], ["Zr", 0.0466, 0.1708, 0.381], ["Zr", 0.2155, 0.7622, 0.8213], ["O", 0.4134, 0.558, 0.7178], ["O", 0.1364, 0.4467, 0.6668], ["O", 0.4716, 0.4273, 0.8038], ["Zr", 0.5338, 0.6694, 0.5387], ["O", 0.1796, 0.1653, 0.4384], ["Zr", 0.2378, 0.8137, 0.6096], ["O", 0.1608, 0.3047, 0.7683], ["O", 0.0644, 0.3417, 0.3575], ["O", 0.9774, 0.4144, 0.5465], ["Zr", 0.6007, 0.4979, 0.407], ["O", 0.3168, 0.7284, 0.659], ["Zr", 0.5835, 0.3792, 0.5496], ["Zr", 0.6228, 0.1119, 0.6034], ["O", 0.8728, 0.8187, 0.6555], ["Zr", 0.8953, 0.9214, 0.7339], ["Zr", 0.226, 0.9881, 0.74], ["O", 0.5161, 0.5072, 0.4959], ["O", 0.9993, 0.1891, 0.605], ["O", 0.7695, 0.7255, 0.8754], ["O", 0.862, 0.428, 0.388], ["O", 0.229, 0.732, 0.5272], ["O", 0.2508, 0.305, 0.6648], ["O", 0.9487, 0.0166, 0.5219], ["O", 0.7196, 0.0638, 0.548], ["Zr", 0.3301, 0.4879, 0.7957], ["Zr", 0.1308, 0.7615, 0.4462], ["O", 0.08, 0.0795, 0.3232], ["Zr", 0.8802, 0.7575, 0.5075], ["O", 0.12, 0.3216, 0.4962], ["O", 0.9472, 0.6317, 0.4943], ["O", 0.7192, 0.1787, 0.3308], ["Zr", 0.6882, 0.6484, 0.6524], ["Zr", 0.4044, 0.162, 0.4149], ["O", 0.279, 0.9674, 0.479], ["O", 0.7787, 0.2477, 0.6501], ["O", 0.5076, 0.2129, 0.6039], ["Zr", 0.3137, 0.3667, 0.474], ["O", 0.6451, 0.3344, 0.2456], ["O", 0.6729, 0.7542, 0.7272], ["Zr", 0.7405, 0.8216, 0.3793], ["O", 0.8515, 0.0293, 0.3992], ["O", 0.0173, 0.0696, 0.8813], ["O", 0.8953, 0.3018, 0.8523], ["O", 0.6878, 0.4432, 0.4711], ["O", 0.8536, 0.0487, 0.6847], ["Zr", 0.4344, 0.9133, 0.4918], ["O", 0.533, 0.6863, 0.6276], ["O", 0.2738, 0.0238, 0.3659], ["O", 0.8685, 0.7551, 0.7801], ["Zr", 0.0853, 0.9015, 0.33], ["Zr", 0.7008, 0.089, 0.3993], ["O", 0.0548, 0.5656, 0.795], ["Zr", 0.8538, 0.4181, 0.4725], ["Zr", 0.8643, 0.4057, 0.7902], ["O", 0.466, 0.4207, 0.6064], ["O", 0.6713, 0.2391, 0.759], ["H", 0.954, 0.4956, 0.2449], ["H", 0.7938, 0.6386, 0.3293], ["H", 0.206, 0.8726, 0.2403], ["H", 0.5763, 0.2862, 0.2183], ["H", 0.5088, 0.7356, 0.8427], ["H", 0.1852, 0.4532, 0.8939], ["H", 0.0869, 0.1097, 0.9095], ["H", 0.3359, 0.752, 0.9154]]}, "structure_after_r2scan": {"lattice_angstrom": [[11.424, 0.0, 0.0], [-5.712, 9.894, 0.0], [0.0, 0.0, 23.936]], "sites_fractional": [["W", 0.1274, 0.6875, 0.07], ["Se", 0.7947, 0.3546, 0.9999], ["Se", 0.7953, 0.3546, 0.1397], ["W", 0.2946, 0.0211, 0.0699], ["Se", 0.9605, 0.6873, 0.0003], ["Se", 0.9608, 0.6873, 0.1401], ["W", 0.1282, 0.1885, 0.0697], ["Se", 0.7951, 0.8553, 0.0005], ["Se", 0.7952, 0.8549, 0.1403], ["W", 0.2948, 0.5212, 0.07], ["Se", 0.9607, 0.1883, 0.0001], ["Se", 0.9622, 0.1885, 0.1398], ["W", 0.4624, 0.8549, 0.0702], ["Se", 0.1278, 0.5211, 0.0001], ["Se", 0.128, 0.5213, 0.1398], ["W", 0.4618, 0.3554, 0.0698], ["Se", 0.1281, 0.0201, 0.0006], ["Se", 0.1281, 0.0223, 0.1396], ["W", 0.6293, 0.6881, 0.0702], ["Se", 0.2954, 0.3552, 0.9999], ["Se", 0.2947, 0.3545, 0.1397], ["W", 0.7949, 0.0215, 0.0703], ["Se", 0.463, 0.6878, 0.0008], ["Se", 0.462, 0.6877, 0.1399], ["W", 0.6287, 0.1878, 0.0699], ["Se", 0.2948, 0.8545, 0.0005], ["Se", 0.2949, 0.8543, 0.1395], ["W", 0.7944, 0.521, 0.07], ["Se", 0.4619, 0.1882, 0.0001], ["Se", 0.4606, 0.1873, 0.1388], ["W", 0.961, 0.8541, 0.0704], ["Se", 0.6286, 0.5217, 0.9999], ["Se", 0.6283, 0.5213, 0.14], ["W", 0.9615, 0.3548, 0.0699], ["Se", 0.6285, 0.0212, 0.0001], ["Se", 0.6285, 0.0216, 0.1401], ["Zr", 0.7402, 0.091, 0.7271], ["O", 0.3349, 0.8002, 0.4231], ["O", 0.2663, 0.9642, 0.6551], ["Zr", 0.0699, 0.2414, 0.6859], ["Zr", 0.6915, 0.6256, 0.806], ["O", 0.5655, 0.6452, 0.3703], ["Zr", 0.5076, 0.779, 0.7129], ["Zr", 0.328, 0.1646, 0.6385], ["O", 0.0223, 0.8547, 0.5587], ["O", 0.7825, 0.5465, 0.5954], ["Zr", 0.1351, 0.0134, 0.4996], ["O", 0.3937, 0.1786, 0.7226], ["Zr", 0.1336, 0.5981, 0.7092], ["O", 0.8467, 0.2335, 0.456], ["O", 0.7359, 0.5504, 0.3411], ["O", 0.535, 0.8054, 0.4901], ["Zr", 0.0168, 0.2187, 0.8221], ["O", 0.1918, 0.1023, 0.5755], ["O", 0.4262, 0.2573, 0.4999], ["O", 0.8824, 0.8184, 0.3321], ["O", 0.9301, 0.4717, 0.282], ["O", 0.5404, 0.083, 0.4418], ["O", 0.3357, 0.946, 0.8067], ["O", 0.0784, 0.6321, 0.6246], ["O", 0.1322, 0.8812, 0.2535], ["O", 0.2017, 0.3954, 0.8603], ["O", 0.9428, 0.2663, 0.744], ["O", 0.3284, 0.5461, 0.4472], ["O", 0.0864, 0.7252, 0.3634], ["O", 0.1614, 0.7772, 0.7363], ["O", 0.5882, 0.3132, 0.3851], ["O", 0.7392, 0.4651, 0.8071], ["O", 0.3307, 0.5283, 0.5548], ["O", 0.0188, 0.8493, 0.4488], ["O", 0.0957, 0.0619, 0.6812], ["Zr", 0.9816, 0.9882, 0.6063], ["Zr", 0.4146, 0.6936, 0.3871], ["O", 0.3132, 0.6936, 0.8821], ["O", 0.8781, 0.0344, 0.7864], ["O", 0.4378, 0.9594, 0.5723], ["O", 0.6004, 0.8887, 0.3766], ["O", 0.6562, 0.4893, 0.7021], ["O", 0.2699, 0.62, 0.3325], ["O", 0.5966, 0.9882, 0.6662], ["Zr", 0.8881, 0.4517, 0.6172], ["O", 0.7315, 0.3207, 0.5455], ["O", 0.404, 0.3638, 0.4021], ["Zr", 0.9757, 0.857, 0.8532], ["Zr", 0.5753, 0.3358, 0.7521], ["O", 0.0952, 0.5456, 0.4368], ["O", 0.0882, 0.7801, 0.8686], ["Zr", 0.7291, 0.3623, 0.3205], ["O", 0.7382, 0.7399, 0.5622], ["O", 0.3205, 0.6612, 0.7662], ["O", 0.7484, 0.721, 0.446], ["O", 0.523, 0.6503, 0.8301], ["O", 0.9248, 0.4815, 0.7028], ["Zr", 0.352, 0.5025, 0.64], ["Zr", 0.1781, 0.5272, 0.5083], ["O", 0.0876, 0.9766, 0.7834], ["Zr", 0.07, 0.5175, 0.349], ["O", 0.6025, 0.9234, 0.767], ["Zr", 0.926, 0.1897, 0.5292], ["Zr", 0.0568, 0.1828, 0.3879], ["Zr", 0.2217, 0.7468, 0.8244], ["O", 0.4328, 0.5575, 0.7153], ["O", 0.1561, 0.4464, 0.6665], ["O", 0.4895, 0.4274, 0.798], ["Zr", 0.547, 0.6756, 0.5399], ["O", 0.2002, 0.163, 0.4409], ["Zr", 0.2534, 0.8086, 0.6085], ["O", 0.1801, 0.3021, 0.764], ["O", 0.0664, 0.3416, 0.3538], ["O", 0.9889, 0.4096, 0.5451], ["Zr", 0.6079, 0.5066, 0.4089], ["O", 0.3293, 0.7257, 0.6591], ["Zr", 0.5945, 0.3909, 0.5484], ["Zr", 0.6311, 0.1213, 0.6014], ["O", 0.8844, 0.8159, 0.6555], ["Zr", 0.9107, 0.9169, 0.7315], ["Zr", 0.2448, 0.9794, 0.7456], ["O", 0.5271, 0.5151, 0.4937], ["O", 0.017, 0.1956, 0.6027], ["O", 0.7843, 0.7229, 0.8746], ["O", 0.8717, 0.4357, 0.3875], ["O", 0.2496, 0.7323, 0.5263], ["O", 0.2772, 0.3074, 0.6542], ["O", 0.9582, 0.0311, 0.5188], ["O", 0.7271, 0.0701, 0.5474], ["Zr", 0.3456, 0.4854, 0.7929], ["Zr", 0.1403, 0.7588, 0.4431], ["O", 0.0886, 0.0857, 0.3321], ["Zr", 0.8663, 0.7118, 0.5094], ["O", 0.1221, 0.3189, 0.485], ["O", 0.9817, 0.6257, 0.4987], ["O", 0.721, 0.1826, 0.3317], ["Zr", 0.6932, 0.6463, 0.6499], ["Zr", 0.4056, 0.1634, 0.4178], ["O", 0.279, 0.9648, 0.4794], ["O", 0.7941, 0.2541, 0.6455], ["O", 0.5149, 0.2299, 0.6081], ["Zr", 0.3238, 0.3683, 0.4752], ["O", 0.6136, 0.3222, 0.2556], ["O", 0.6859, 0.7493, 0.7265], ["Zr", 0.7512, 0.8289, 0.3808], ["O", 0.8595, 0.0359, 0.3994], ["O", 0.0251, 0.0666, 0.8782], ["O", 0.9072, 0.295, 0.848], ["O", 0.7277, 0.4917, 0.4762], ["O", 0.8667, 0.0418, 0.6781], ["Zr", 0.4407, 0.9147, 0.4912], ["O", 0.5422, 0.7057, 0.6281], ["O", 0.2804, 0.0221, 0.3676], ["O", 0.8834, 0.7535, 0.7797], ["Zr", 0.0928, 0.9069, 0.3302], ["Zr", 0.7049, 0.0912, 0.3993], ["O", 0.0693, 0.5533, 0.7941], ["Zr", 0.8662, 0.4227, 0.4708], ["Zr", 0.8751, 0.3992, 0.7871], ["O", 0.5223, 0.485, 0.602], ["O", 0.687, 0.2364, 0.7548], ["H", 0.9451, 0.479, 0.2422], ["H", 0.8017, 0.6439, 0.3299], ["H", 0.2071, 0.8737, 0.2394], ["H", 0.539, 0.2891, 0.2302], ["H", 0.5252, 0.7314, 0.843], ["H", 0.1985, 0.4551, 0.8882], ["H", 0.0788, 0.1033, 0.9116], ["H", 0.352, 0.738, 0.9168]]}, "definitions": "The barrier for holes is the channel's valence edge less the insulator's, and that for electrons is the insulator's conduction edge less the channel's. By our own rule, the glass's valence edge passes over one filled level for every 20 anions, which in oxides usually puts it 0.2 to 0.7 eV under the highest, and with nitrogen can put it further. Its conduction edge passes over up to as many empty levels that are spread over fewer than ten atoms.", "run_times": ["r²SCAN and HSE06 on the channel in our DFT code, 2 runs (3 to 12 atoms): 24 to 45 s each on 16 vCPUs (AMD EPYC, Intel Xeon).", "melt, quench and vibrations of the glass with PET-MAD, 6 runs (99 atoms): 888 to 1,535 s each on 4 vCPUs (AMD EPYC, Intel Xeon).", "r²SCAN relaxation of the glass in our DFT code, 6 runs (99 atoms): 70 to 394 s each on 16 vCPUs (AMD EPYC, Intel Xeon).", "levels of the glass in our DFT code, once with HSE06 and twice with dielectric-dependent PBE0, 6 runs (99 atoms): 195 to 486 s each on 16 vCPUs (AMD EPYC, Intel Xeon).", "melt and quench of the film with PET-MAD, 16 runs (129 atoms): 1,413 to 2,103 s each on 4 vCPUs (AMD EPYC).", "relaxation of the sheet on the film with PET-MAD and D3, 16 runs (165 atoms): 220 to 717 s each on 4 vCPUs (AMD EPYC, Intel Xeon).", "r²SCAN+rVV10 relaxation of the stack in our DFT code, 16 runs (165 atoms): 67 to 213 s each on 16 vCPUs (AMD EPYC, Intel Xeon)."]}